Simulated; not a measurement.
{"formula": "Na2NpO3", "space_group": "C2/m", "property": "orbital make-up of the electronic states", "method": {"name": "r²SCAN+U (U = 1 eV on Np), with Löwdin's projections of the states", "program": "dft", "known_error": "We haven't tested it with a U on an f shell, and without a U another choice of orbitals often changes a share by 10 to 60% of itself, and typically moves a centre by 0.1 eV, or by 0.3 for an early metal's d and 0.7 for a metal's p."}, "notes": ["The DFT code projects the states on free atoms' orbitals, made orthogonal by Löwdin's method, and our own script averages over energy, so counts and shares are approximate.", "A shell's centre is the mean energy of the middle 80% of its filled states, over all its element's atoms, and its marks are the means around their 10% and 90% points. Its count includes its share of the bonds, so a formally empty shell has one too.", "What a shell has below the lowest energy that is counted, as in the 2s bands of N, O and F, is left out, so its count can be short.", "Energies are from the valence-band top, and states are counted down to −12 eV. A shell may have gaps between its marks, so its centre is a mean and needn't be a level. Weight in a distant band can pull a mark far out, and the centre too.", "The U lowers the filled states of the shell that it acts on and raises the empty ones, so these figures depend on its size.", "In reality the 5f states of Np are much changed by spin–orbit coupling and by correlation, which are left out, so their figures are only a rough guide.", "The shares of the highest filled and the lowest empty state are means over any states that are degenerate with them. Those within 0.3 eV can differ, since a flatter band nearby can outweigh that state.", "The rest of the states lies in shells that aren't named, such as most elements' outer s, or in no orbital, as between the atoms. Most metals' empty p shells aren't projected on, so their neighbours' counts and shares take in part of that weight.", "The d shell of Np is wide enough to take in part of the neighbours' states, so its weight in the filled states can be too high.", "The remaining notes are on the crystal's structure and ground state.", "The ground state's moments on neptunium are the spins alone, without the orbital moments that spin–orbit coupling brings. The real moments on neptunium, and their order, may be quite different, or they may vanish.", "With spin–orbit coupling a gap in r²SCAN+U is usually too narrow, so it needn't be nearer the real one than the gap without.", "r²SCAN+U can choose the wrong magnetic order, or give one to a crystal that really has none."], "caution": "The crystal's structure or ground state is in some doubt; see the notes after the results.", "structure": {"cell": {"a": 6.002, "b": 10.352, "c": 5.863, "beta": 110.34}, "sites": [["Na", "2a", 0, 0, 0], ["Na", "2d", 0, 0.5, 0.5], ["Na", "4g", 0, 0.3432, 0], ["Np", "4h", 0, 0.1672, 0.5], ["O", "4i", 0.2123, 0, 0.7237], ["O", "8j", 0.2439, 0.1816, 0.2819]], "relaxed_in": "r²SCAN+U (U = 1 eV on Np)", "starting_structure": "a calculated one from the Alexandria database"}, "values": {"filled_shells": {"Np 6d": {"electrons_per_atom": 1.5, "centre_eV": -3.89, "lower_mark_eV": -4.6, "upper_mark_eV": -2.7}, "Np 5f": {"electrons_per_atom": 3.8, "centre_eV": -1.03, "lower_mark_eV": -3.3, "upper_mark_eV": -0.1}, "O 2p": {"electrons_per_atom": 4.9, "centre_eV": -3.12, "lower_mark_eV": -4.3, "upper_mark_eV": -2.1}}, "shares_within_0.3_eV_of_the_valence_band_top_percent": {"Np 5f": 77, "O 2p": 21, "Np 6d": 1, "the rest": 2}, "shares_within_0.3_eV_of_the_conduction_band_bottom_percent": {"Np 5f": 88, "Np 6d": 5, "O 2p": 4, "the rest": 3}, "shares_of_the_highest_filled_state_percent": {"Np 5f": 78, "O 2p": 21, "Np 6d": 1, "the rest": 1}, "shares_of_the_lowest_empty_state_percent": {"Np 5f": 92, "Np 6d": 3, "O 2p": 2, "the rest": 3}, "other_spins_edge_below_the_valence_band_top_eV": 1.88, "other_spins_edge_above_the_conduction_band_bottom_eV": 0.5, "top_and_bottom_have_opposite_spins": false}, "ground_state": {"method": "r²SCAN+U", "program": "dft", "energy_above_hull_meV_per_atom": 0, "magnetic_order": "ferromagnetic", "kind_of_order_is_decided_in_this_method": false}, "notes_on_the_results": {"notes": ["The remaining notes are on the crystal's structure and ground state.", "The magnetic order is undecided, since the lowest states are too close to rank with confidence.", "The electrons with a U may settle in several states, and this is the lowest that a search found in this cell."]}, "run_times": {"this_property": ["r²SCAN+U single point with density of states (12 atoms, 5×5×5 k-mesh, 1,210-point k-mesh for the density of states, spin-polarised): 53 s on 16 vCPUs (Intel Xeon)."]}}